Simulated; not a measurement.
{"formula": "LaCuGa2", "space_group": "Cmmm", "property": "optical response and colour of a metal", "method": {"name": "r²SCAN", "program": "dft", "known_error": "In our tests on 21 metals, its reflectance near 633 nm missed the measured one by 4 percentage points in the median, but by 19 to 28 in copper, TiN and AuAl₂, and in an earlier test by 38 in VN."}, "notes": ["The spectrum is that of independent particles, without local fields or spin–orbit coupling. The free electrons' damping isn't calculated, but taken as 0.1 eV. The transitions between bands are smeared by 0.1 eV, and their lifetimes, which would smooth peaks and dips, are left out.", "A reflectance is a flat surface's at normal incidence, and the colour is that of its mirror reflection in daylight. They and ε are means over polarisations. The film is free-standing and has that mean ε, and the sunlight is AM1.5G. The sphere is far smaller than the wavelength, and a value for a range is a mean over photon energy.", "r²SCAN puts the filled d bands of Cu too high, so any transitions from them begin too low, in a true metal by some tenths of an eV. r²SCAN misplaces the f levels of La, so the transitions from or to them are unreliable.", "The lowest plasmon is taken as the first energy at which ε₁ rises through zero with an ε₂ under 2, or under 5 if that zero is sharp. The strongest peak of energy loss can lie far higher. Over 8 eV ε₁ often grazes zero, so the plasmon can be many eV wide, and another zero could have counted. Its energy hasn't been tested against measurement."], "values": {"unscreened_plasma_energy_of_free_electrons_eV": 4.61, "least_unscreened_plasma_energy_over_polarisations_eV": 3.73, "polarisation_of_plasmon_and_onset": "along a", "lowest_plasmon_eV": 13.14, "interband_onset_eV": null, "reflectance_percent": {"450 nm": 48, "550 nm": 50, "633 nm": 50, "650 nm": 51}, "permittivity_at_633_nm": {"ε1": -0.51, "ε2": 15}, "interband_ε2": {"0.5 eV": 40, "0.75 eV": 27, "1 eV": 21, "1.25 eV": 21, "1.5 eV": 20, "2 eV": 15, "3 eV": 11, "5 eV": 9.1}, "plasmonic_quality_−ε1/ε2_at_633_nm": 0.03, "colour_CIELAB": {"L*": 76, "a*": -2, "b*": 2, "C*": 2}, "sunlight_absorbed_by_an_opaque_piece_percent": 43, "daylight_through_a_10_nm_film_percent": 29, "width_of_hyperbolic_range_eV": 0.0, "absorption_of_a_small_sphere_in_water_um2_per_um3": {"400 to 700 nm": 19, "700 to 1350 nm": 6.9}, "mean_interband_ε2_from_800_to_2500_nm": 24}, "structure": {"cell": {"a": 4.274, "b": 17.741, "c": 4.303}, "sites": [["La", "4i", 0, 0.3573, 0], ["Cu", "4j", 0, 0.0749, 0.5], ["Ga", "2a", 0, 0, 0], ["Ga", "2c", 0.5, 0, 0.5], ["Ga", "4j", 0, 0.2129, 0.5]], "relaxed_in": "r²SCAN", "starting_structure": "a calculated one from the Open Quantum Materials Database"}, "ground_state": {"method": "r²SCAN", "program": "dft", "energy_above_hull_meV_per_atom": 40, "magnetic_order": "none"}, "notes_on_the_results": {"notes": ["The free electrons' plasma energy is 4.61 eV (5.2 along a, 3.7 along b and 4.8 along c). The plasmon is given for light polarised along a, where the crystal conducts best. That polarisation's ε₁ first rises through zero at 3.99 eV, but with an ε₂ of 8.7 that is too damped to count as a plasmon. The lowest zero that is sharp, or has little loss, is the plasmon at 13.14 eV.", "For light polarised along a, the ε₂ of the transitions between bands is already over 1 at 0.3 eV, the lowest energy that is looked at, so no onset is given. A clear window, in which it stays under 1 just above the plasmon, is looked for only where the plasmon lies under 5 eV.", "At 633 nm, by axis, ε is −1.3 + 15i along a, 2.5 + 16i along b and −2.8 + 14i along c. Depending on the polarisation, it reflects 51% along a, 47% along b and 52% along c, a contrast of 5 points.", "The absorption of a small sphere of it in water has no strong, clear peak between 0.5 and 5 eV, but rises to 55 μm² per μm³ by 5 eV. The sphere's plasmon needs ε₁ near −3.5 and a small ε₂.", "From 2.43 eV to 3.99 eV, ε₁ is negative for one polarisation and positive for another, and that is the widest of several such stretches. But to count as hyperbolic it has to be larger in size than ε₂ in both, and no such range is 0.05 eV wide. Within that stretch it comes nearest at 3.28 eV, where ε is −2.2 + 10i along a, 2.4 + 12i along b and −0.28 + 7.5i along c."]}, "run_times": {"this_property": ["r²SCAN single point with independent-particle optics (8 atoms, 384 k-points, 192-point k-mesh for the optics, 130 bands, k·p interpolation between the k-points): 89 s on 4 vCPUs (AMD EPYC)."]}}